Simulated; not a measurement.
{"material": "amorphous Al₈₅Nb₁₅ oxide", "family": "optical oxide films and glasses", "design": {"base": "Al", "second": "Nb", "second_percent": 15, "third": null, "third_percent": 0, "fourth": null, "fourth_percent": 0}, "nominal_atomic_percent": {"Al": 32.08, "Nb": 5.66, "O": 62.26}, "method": "One cell of this glass, which learned potentials quenched from the melt and DFT then relaxed. One cell's values scatter about the glass's. Springs kept the hot anions from pairing. So fast a quench leaves more disorder than a real glass has, and the composition may really crystallise or unmix. VASP then calculated the cells in r²SCAN+rVV10 at one k-point, without spin. A cell counts as relaxed if no force is over 0.15 eV/Å. A learned potential proposes how the ions follow a strain or a field, and directions in which it slides are pinned. That can leave one cell's modulus a fifth too high. The moduli are Voigt's averages, an upper bound. Neighbours are counted within 1.32 times the cation's usual distance to its three nearest anions, and their means are over the cations. The mean bond length averages each kind of bond's median. The formation energy is from the elements' crystals and molecules, whose runs had their own cutoff and k-meshes, with no correction. The electrons' responses are plain r²SCAN's. The spectrum is of independent electrons on a finer mesh, with the empty bands raised by HSE06's shift. Tauc's line is fitted where α is 30,000 to 200,000 per cm, and no gap is given where it ends well below the cells' lowest transitions. The index is at 633 nm, from ε∞ in a finite field, with that spectrum's dispersion.", "check_against_measurements": {"summary": "Against measurements on dense films and bulk glasses of oxides and oxynitrides, this method's mean error, and its root-mean-square error in a change, were: density 1% low and 5% (45 cases); Young's modulus 18% low and 21% (29 cases); index 1% high and 3% (34 cases); dielectric constant κ 3% low and 37% (76 cases); Tauc gap 13% low and 23% (31 cases, and 1 with no value). Over amorphous materials of all sorts, they were 1% high and 2% for 50 bond lengths, and 1% high and 13% for 53 coordination numbers. No formation energy or thermal conductivity was compared.", "properties": {"density": {"bar": "met", "least_change_taken_as_resolved": "12%"}, "Young's modulus": {"bar": "missed, with an error in a change of 21% (23% among films), against a bar of 11% and 64% for predicting no change", "least_change_taken_as_resolved": "26%"}, "refractive index": {"bar": "missed, with an error in a change of 4.1% among films, against a bar of 3.5% and 19% for predicting no change", "least_change_taken_as_resolved": "7%"}, "dielectric constant κ": {"bar": "missed, with an error in a change of 37% (45% among films), against a bar of 15% and 90% for predicting no change", "least_change_taken_as_resolved": "57%"}, "Tauc gap": {"bar": "missed, with an error in a change of 23%, against a bar of 9% and 39% for predicting no change", "least_change_taken_as_resolved": "26%"}, "mean bond length": {"bar": "missed, with an error in a change of 2.7% among films, against a bar of 2% and 22% for predicting no change", "least_change_taken_as_resolved": "4%"}, "mean coordination number": {"bar": "missed, with an error in a change of 13% (15% among films), against a bar of 10% and 69% for predicting no change", "least_change_taken_as_resolved": "17%"}}}, "atoms_in_the_cell": {"Al": 32, "Nb": 6, "O": 63}, "density_g_per_cm3": 3.667, "youngs_modulus_gpa": 159.663, "mean_coordination": 4.842, "mean_bond_length_angstrom": 1.842, "formation_energy_ev_per_atom": -3.147, "static_dielectric_constant": 11.815, "refractive_index": 1.827, "tauc_gap_ev": 4.62, "bulk_modulus_gpa": 139.717, "shear_modulus_gpa": 60.962, "electronic_dielectric_constant": 3.25, "hse06_gap_between_levels_at_gamma_ev": 4.164, "failures": [], "structure_from_the_learned_potential": {"cubic_cell_side_angstrom": 10.325, "positions_angstrom": {"Al": [[4.049, 0.598, 3.18], [8.596, 6.1, 7.913], [6.569, 4.265, 9.174], [5.859, 6.614, 0.931], [6.432, 1.669, 7.618], [2.607, 1.5, 1.045], [8.827, 5.639, 5.037], [0.75, 2.695, 9.448], [4.182, 8.84, 10.141], [7.023, 10.126, 2.654], [1.406, 2.762, 6.294], [0.624, 3.6, 1.692], [3.526, 1.296, 8.764], [0.667, 7.352, 4.708], [5.789, 2.048, 4.711], [5.335, 5.561, 4.207], [9.121, 3.184, 7.372], [0.42, 0.176, 5.167], [1.029, 5.552, 7.414], [1.394, 9.256, 2.574], [3.505, 0.871, 6.012], [2.239, 8.894, 8.019], [9.489, 0.039, 8.146], [9.887, 1.069, 2.027], [6.777, 7.825, 4.3], [7.178, 9.099, 10.205], [8.715, 7.209, 2.091], [5.696, 1.617, 0.476], [3.65, 6.065, 9.299], [10.274, 8.855, 0.023], [9.615, 5.664, 10.268], [3.042, 3.481, 3.705]], "Nb": [[6.57, 8.918, 7.207], [3.631, 7.922, 5.299], [4.04, 4.272, 6.595], [2.541, 6.17, 2.111], [8.781, 2.346, 4.241], [7.488, 4.017, 2.044]], "O": [[9.902, 7.286, 0.689], [6.644, 3.236, 0.457], [3.2, 7.797, 9.075], [7.059, 9.075, 5.452], [4.859, 8.272, 6.757], [7.466, 1.961, 5.493], [4.561, 7.739, 1.135], [5.744, 8.966, 9.2], [0.14, 1.32, 3.768], [0.249, 4.164, 0.036], [3.165, 2.533, 7.171], [8.565, 4.853, 6.7], [0.778, 9.383, 8.885], [2.498, 2.387, 9.697], [2.291, 3.932, 5.272], [10.315, 9.711, 1.586], [9.481, 6.9, 3.781], [9.801, 9.981, 6.49], [8.054, 5.26, 9.355], [3.84, 5.018, 3.183], [6.74, 2.82, 3.24], [2.789, 5.403, 7.848], [3.21, 10.317, 7.593], [5.08, 7.464, 3.954], [2.329, 7.059, 4.093], [7.079, 6.182, 4.809], [3.904, 1.991, 4.292], [7.697, 7.542, 7.657], [5.747, 0.413, 3.619], [1.933, 7.894, 1.669], [1.025, 5.207, 2.449], [6.638, 0.133, 0.933], [5.289, 1.634, 9.064], [0.672, 3.776, 7.697], [9.281, 2.896, 2.094], [7.446, 0.22, 7.792], [3.374, 0.078, 10.19], [4.393, 1.671, 1.621], [4.236, 5.974, 5.716], [0.208, 6.133, 5.901], [10.239, 6.283, 8.592], [5.296, 4.169, 7.893], [2.519, 0.221, 2.403], [9.867, 1.773, 8.473], [7.586, 8.468, 2.892], [8.693, 5.433, 1.576], [9.913, 2.62, 5.836], [8.7, 4.23, 4.001], [6.218, 5.459, 2.329], [8.358, 0.803, 2.927], [0.666, 1.732, 0.773], [8.782, 9.525, 9.641], [5.273, 1.246, 6.325], [7.337, 7.538, 0.679], [7.492, 2.968, 8.152], [5.304, 3.869, 5.118], [2.829, 5.523, 0.413], [5.376, 5.657, 9.819], [0.744, 9.064, 4.199], [1.755, 1.118, 5.754], [2.073, 7.998, 6.489], [3.626, 9.768, 4.754], [2.161, 2.925, 2.29]]}}, "structure_relaxed_by_dft": {"cubic_cell_side_angstrom": 10.322, "positions_angstrom": {"Al": [[4.05, 0.6, 3.174], [8.6, 6.104, 7.903], [6.568, 4.272, 9.171], [5.853, 6.61, 0.944], [6.435, 1.67, 7.617], [2.606, 1.496, 1.041], [8.828, 5.641, 5.032], [0.75, 2.693, 9.437], [4.171, 8.834, 10.146], [7.023, 10.129, 2.657], [1.408, 2.76, 6.301], [0.631, 3.595, 1.686], [3.526, 1.296, 8.757], [0.671, 7.351, 4.716], [5.797, 2.041, 4.708], [5.338, 5.56, 4.195], [9.114, 3.188, 7.37], [0.424, 0.166, 5.17], [1.039, 5.553, 7.41], [1.397, 9.249, 2.569], [3.503, 0.872, 6.004], [2.233, 8.89, 8.012], [9.463, 0.035, 8.14], [9.884, 1.066, 2.028], [6.777, 7.829, 4.306], [7.172, 9.102, 10.213], [8.712, 7.21, 2.09], [5.705, 1.631, 0.476], [3.652, 6.06, 9.29], [10.272, 8.854, 0.02], [9.615, 5.664, 10.264], [3.043, 3.479, 3.702]], "Nb": [[6.559, 8.915, 7.219], [3.635, 7.917, 5.296], [4.047, 4.264, 6.585], [2.534, 6.17, 2.105], [8.785, 2.351, 4.246], [7.497, 4.01, 2.05]], "O": [[9.893, 7.285, 0.683], [6.648, 3.238, 0.451], [3.197, 7.794, 9.07], [7.049, 9.074, 5.462], [4.844, 8.263, 6.761], [7.47, 1.954, 5.499], [4.548, 7.733, 1.148], [5.735, 8.964, 9.21], [0.141, 1.318, 3.773], [0.243, 4.159, 0.033], [3.167, 2.528, 7.174], [8.565, 4.852, 6.694], [0.771, 9.377, 8.875], [2.498, 2.387, 9.691], [2.293, 3.924, 5.269], [10.31, 9.709, 1.588], [9.485, 6.898, 3.778], [9.787, 9.973, 6.484], [8.055, 5.263, 9.347], [3.835, 5.011, 3.179], [6.723, 2.816, 3.236], [2.796, 5.4, 7.837], [3.206, 10.313, 7.585], [5.079, 7.469, 3.948], [2.328, 7.05, 4.08], [7.078, 6.184, 4.808], [3.9, 1.987, 4.294], [7.7, 7.545, 7.66], [5.747, 0.417, 3.624], [1.927, 7.891, 1.653], [1.016, 5.201, 2.436], [6.647, 0.15, 0.937], [5.289, 1.624, 9.061], [0.679, 3.778, 7.698], [9.277, 2.891, 2.094], [7.452, 0.225, 7.79], [3.357, 0.073, 10.185], [4.393, 1.67, 1.617], [4.243, 5.971, 5.707], [0.217, 6.116, 5.895], [10.244, 6.273, 8.587], [5.294, 4.167, 7.895], [2.52, 0.22, 2.404], [9.863, 1.771, 8.465], [7.596, 8.475, 2.904], [8.678, 5.438, 1.57], [9.918, 2.631, 5.834], [8.683, 4.235, 3.988], [6.217, 5.46, 2.345], [8.356, 0.808, 2.937], [0.667, 1.736, 0.778], [8.774, 9.526, 9.647], [5.274, 1.247, 6.324], [7.323, 7.543, 0.698], [7.49, 2.974, 8.147], [5.308, 3.867, 5.109], [2.828, 5.517, 0.406], [5.377, 5.663, 9.82], [0.753, 9.059, 4.196], [1.75, 1.116, 5.759], [2.062, 7.986, 6.482], [3.629, 9.766, 4.753], [2.164, 2.921, 2.292]]}}, "run_times": ["melt and quench on the learned potential PET-MAD-S 1.6 (with VASP's single points, to correct its pressure), 6 runs (100 to 101 atoms): 5,483 to 7,530 s each on 4 vCPUs (AMD EPYC).", "r²SCAN+rVV10 relaxation in VASP, 6 runs (100 to 101 atoms): 255 to 521 s each on 16 vCPUs (AMD EPYC, Intel Xeon).", "r²SCAN response to a field in VASP, 4 runs (100 to 101 atoms): 921 to 1,484 s each on 16 vCPUs (AMD EPYC).", "r²SCAN+rVV10 force constants in VASP, 4 runs (100 to 101 atoms): 403 to 624 s each on 16 vCPUs (AMD EPYC, Intel Xeon).", "r²SCAN+rVV10 elastic constants in VASP, 6 runs (100 to 101 atoms): 590 to 914 s each on 16 vCPUs (AMD EPYC, Intel Xeon).", "HSE06 levels in VASP, 4 runs (100 to 101 atoms): 111 to 301 s each on 16 vCPUs (AMD EPYC, Intel Xeon).", "r²SCAN optical spectrum in VASP, 4 runs (100 to 101 atoms): 415 to 600 s each on 16 vCPUs (AMD EPYC, Intel Xeon)."]}